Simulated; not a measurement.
{"formula": "Na2Cu(NO3)4", "space_group": "P2_1/c", "property": "Bader charges", "method": {"name": "r²SCAN+U (U = 3 eV on Cu), with Bader's analysis of the density", "program": "our DFT code", "known_error": "In our tests on over 100 crystals, our DFT code's and VASP's mean charges of an element differed by 0.01 e in the median, and by about 0.3 e at most, in perchlorates, where our DFT code's match a calculation with all the electrons."}, "notes": ["Sites are numbered by element in the order of the structure's list, and are given only where an element's atoms differ by 0.05 e or more.", "A Bader charge is not an oxidation state: in a salt it's usually smaller, and in an alloy it also counts how the atoms share the space.", "Our own script averages the atoms' charges, and gives any maximum of the density on a bond between two like atoms of a non-metal or metalloid to those atoms.", "The remaining notes are on the crystal's structure and ground state.", "In our tests on ten oxides and oxychlorides of divalent Cu, the gap in r²SCAN with a U missed measured ones by 0.4 eV on average, and was from 1.0 too narrow to 0.4 too wide.", "r²SCAN+U can choose the wrong magnetic order, or give one to a crystal that really has none."], "caution": "The crystal's structure or ground state is in some doubt; see the notes after the results.", "structure": {"cell": {"a": 6.988, "b": 7.692, "c": 8.954, "beta": 91.09}, "sites": [["Na", "4e", 0.2782, 0.0624, 0.3859], ["Cu", "2a", 0, 0, 0], ["N", "4e", 0.1432, 0.1017, 0.728], ["N", "4e", 0.3035, 0.7117, 0.5605], ["O", "4e", 0.0464, 0.5255, 0.1901], ["O", "4e", 0.1509, 0.1459, 0.8675], ["O", "4e", 0.1676, 0.701, 0.462], ["O", "4e", 0.2347, 0.1908, 0.6406], ["O", "4e", 0.3227, 0.5955, 0.6542], ["O", "4e", 0.4088, 0.6594, 0.0547]], "relaxed_in": "r²SCAN+U (U = 3 eV on Cu)", "starting_structure": "a calculated one from the Materials Project"}, "values": {"mean_charges_e": {"Na": 0.92, "Cu": 1.27, "N": 0.91, "O": -0.56}, "charges_of_unlike_sites_e": {"O1": -0.55, "O2": -0.61, "O3": -0.58, "O4": -0.52, "O5": -0.54, "O6": -0.56}, "mean_basin_volumes_Å3": {"Na": 8.7, "Cu": 10.5, "N": 5.7, "O": 15.1}}, "ground_state": {"method": "r²SCAN+U", "program": "our DFT code", "energy_above_hull_meV_per_atom": 0, "magnetic_order": "ferromagnetic", "kind_of_order_is_decided_in_this_method": false}, "notes_on_the_results": {"notes": ["The basins leave out 4% of the cell, where the density is under 0.001 electrons per bohr³.", "The remaining notes are on the crystal's structure and ground state.", "The magnetic order is undecided, since the lowest states are too close to rank with confidence.", "The gap depends on the order: in r²SCAN+U and on the same k-points, another state, with opposed spins and no net moment, has a gap that is 0.07 eV wider."]}, "run_times": {"this_property": ["Our DFT code, r²SCAN+U single point with Bader charges (38 atoms, 90 k-points, spin-polarised): 82 s on 16 vCPUs (AMD EPYC)."]}}